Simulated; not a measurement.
{"material": "amorphous SiO₂/largely crystalline HfO₂ with an oxide layer of 50% B and 50% Sc, at 10.9×10¹⁴ cations/cm²", "family": "thinner and thicker dipole layers between amorphous silica and largely crystalline hafnia", "design": {"dopant": "Sc", "codopant": "B", "share": 50, "cations": 12}, "added_cations_1e14_per_cm2": {"B": 5.44, "Sc": 5.44}, "method": "Learned potentials made this structure. NEP89 quenched the two films, and PET-MAD relaxed them, and then, with every mass set to 25 u, melted the middle of the stack at 5000 K, held it at 3200 K for 4.5 ps, cooled it to 1400 K in 9 ps and then to 100 K, and relaxed it. r²SCAN at 500 eV (PAW, Γ point, dipole correction) then relaxed it for up to 12 steps, towards 0.12 eV/Å. Atoms tagged 0 stayed where the potentials put them, and those tagged 2 moved as one body. The undoped stacks' and crystalline oxides' values were calculated beforehand in the DFT code, with the same PAW files. A threshold shift is the vacuum step of a blank, which is the same stack with a layer of HfO₂, less this stack's. The blank's layer has as many cations as this one. What HSE06 adds to the blank is taken from a blank with eight. No cell was tested for whether bonds still join the silica to the hafnia.", "check_against_measurements": "At this dose the method failed its check. With La, Al and Y, mean shifts from the blank were 0.37 V off, where predicting no shift gives 0.29, though the three came out in the measured order. From the stack with no layer, which wasn't the check's zero, they were 0.20 V off. The measured values were interpolated or scaled from other doses, and the other elements and quantities are unchecked at this one. No measured shift was compared for B. Measured with Sc alone, in other stacks: −0.05 V for a whole film of its oxide, with fixed charge taken out (Adachi et al., ECS Transactions 11(4), 157, 2007).", "limits": "There is no silicon channel, gate metal or fixed charge, and the layer was put at the interface by hand. The potentials have no explicit long-range electrostatics. PET-MAD's energies favour large dipoles more than r²SCAN's do, so it probably exaggerates differences between layers. The slab's free faces can set its gap. The melt's height is fixed by an assumed volume for each oxide, which the added thickness mostly repeats.", "note": "This is one small glass. Its step scatters from glass to glass by 0.6 to 1.2 V, depending on the layer, so only the mean of many is a prediction. A state's shares are as the DFT code divides it among the atoms, and another division would give other shares.", "zero_of_the_shifts": "The blank only adds HfO₂ to HfO₂, which should shift nothing, yet its vacuum step lies 0.41 ± 0.05 V from that of the stack with no layer, for an unknown cause. So the zero of these shifts is unsure by about that much, and those from the blank were mostly more negative than the measured ones. This layer's mean shift is negative from the blank and positive from the stack with no layer, so the calculation doesn't show which way it moves a threshold.", "threshold_shift_of_all_cells_V": {"mean": -0.246, "standard_error": 0.081, "cells": 127, "mean_from_the_stack_with_no_layer": 0.161}, "r2SCAN": {"vacuum_step_hafnia_less_silica_eV": -1.403, "slab_gap_eV": 3.975, "highest_filled_state_shares": {"Si": 0.02, "O": 0.94, "Hf": 0.01, "B": 0.02, "Sc": 0.02}, "lowest_empty_state_shares": {"Si": 0.0, "O": 0.39, "Hf": 0.49, "B": 0.0, "Sc": 0.12}, "threshold_shift_V": -0.261, "largest_force_left_eV_per_angstrom": 0.374, "dopants": {"B": {"effective_coordination_number": 3.11, "oxygen_bond_angstrom": 1.389, "share_of_its_oxygens_on_Si": 0.22, "share_of_its_oxygens_on_Hf": 0.44}, "Sc": {"effective_coordination_number": 5.0, "oxygen_bond_angstrom": 2.094, "share_of_its_oxygens_on_Si": 0.11, "share_of_its_oxygens_on_Hf": 0.71}}, "Si_O_Si_bridges": 45, "oxygens_on_one_Si": 6, "O_O_bonds": 0}, "structure_from_the_learned_potentials": {"cell_angstrom": [10.5, 10.5, 30.0], "elements": "Si O O Si O O O O O O O O O O Si O O O O Si O Si O Si O O O Si O O Si O Si Si O O O O O Si O O Si Si Si Si Si O O O O O O Si Si O O O Si Si Si Si O O O O O O Si Si O O O O O Hf O O Hf Hf O O O Hf Hf O Hf O Hf O O Hf O O O O O O O O O O Hf Hf O Hf O Hf Hf Hf O O Hf O O O O O O O O Hf O O O O O O Hf O O Hf O Hf Hf O Hf O Hf Hf Hf O O O B B B Sc O O Sc O O O Sc O O O O O O O Sc Sc O O Sc B O O O B B O", "tags": "011000001100101101111111010100100110011011101011111001101100001100000110122221121212221222111222221221211121111121112211121121211222111122212122111111111111111111111111111111", "positions_angstrom": [[5.218, 5.362, 8.106], [1.682, 6.246, 11.427], [8.429, 3.831, 9.458], [4.324, 3.213, 6.217], [1.137, 1.319, 6.032], [6.629, 0.207, 6.235], [0.399, 10.289, 8.187], [4.559, 6.758, 7.547], [3.025, 4.616, 10.004], [1.324, 0.048, 11.247], [2.836, 3.386, 5.575], [2.194, 7.564, 6.762], [0.87, 8.248, 10.04], [7.838, 1.337, 8.352], [1.928, 3.524, 9.423], [9.708, 6.181, 10.264], [4.456, 1.588, 6.345], [8.841, 8.921, 9.743], [7.131, 7.062, 11.114], [9.247, 1.813, 12.202], [5.686, 5.426, 9.603], [4.649, 9.602, 9.509], [3.995, 9.945, 10.969], [6.628, 3.109, 12.048], [0.028, 6.51, 5.614], [9.029, 4.452, 18.856], [10.154, 7.907, 7.768], [0.361, 7.06, 11.036], [5.563, 3.87, 5.341], [4.366, 4.037, 7.639], [1.579, 1.581, 11.777], [4.326, 9.26, 6.394], [7.028, 4.199, 6.042], [9.625, 4.895, 9.24], [1.431, 6.897, 14.454], [3.38, 8.829, 8.759], [7.637, 2.713, 6.251], [6.064, 8.851, 9.772], [8.178, 2.95, 12.61], [1.472, 2.885, 6.311], [4.4, 6.412, 11.505], [7.462, 9.507, 11.915], [7.454, 8.587, 10.583], [0.607, 7.782, 6.444], [3.074, 5.449, 11.45], [0.201, 0.11, 6.565], [0.982, 8.145, 13.611], [6.367, 4.705, 11.988], [0.3, 2.232, 12.511], [3.601, 6.991, 20.574], [2.364, 8.81, 12.923], [1.792, 2.91, 7.903], [9.182, 0.542, 6.254], [5.93, 5.962, 11.093], [7.995, 2.272, 9.67], [9.522, 5.233, 7.664], [6.638, 2.399, 10.551], [2.138, 2.343, 10.495], [10.381, 8.952, 9.0], [7.81, 1.194, 6.75], [5.103, 0.162, 6.787], [3.623, 8.076, 7.333], [0.478, 4.145, 9.65], [9.13, 1.549, 10.598], [5.194, 0.178, 8.394], [0.514, 9.245, 5.73], [6.644, 5.122, 7.338], [0.252, 3.848, 5.838], [9.777, 5.136, 6.076], [2.716, 10.035, 11.958], [3.066, 4.536, 12.794], [8.309, 4.967, 5.355], [5.093, 1.708, 18.63], [5.437, 8.373, 22.835], [5.438, 5.654, 22.65], [1.94, 6.909, 24.232], [1.939, 5.655, 22.65], [3.725, 9.673, 20.912], [8.977, 5.981, 20.396], [5.435, 1.653, 24.224], [1.818, 1.984, 18.751], [3.685, 0.36, 24.588], [3.854, 8.851, 17.004], [7.186, 9.491, 23.121], [0.187, 4.246, 23.138], [1.934, 3.128, 22.842], [1.898, 0.403, 20.461], [7.183, 2.8, 24.658], [8.934, 1.653, 24.226], [8.936, 3.132, 22.845], [7.152, 9.755, 20.989], [3.737, 3.184, 19.317], [0.281, 1.744, 20.888], [7.186, 8.055, 24.654], [1.93, 0.405, 22.637], [8.94, 5.659, 22.656], [8.933, 0.406, 22.637], [1.938, 8.375, 22.834], [10.191, 10.021, 16.824], [0.184, 2.8, 24.659], [5.435, 0.402, 22.636], [2.713, 3.312, 14.743], [3.686, 4.243, 23.13], [0.218, 3.13, 19.519], [0.109, 4.529, 21.026], [3.779, 8.36, 19.026], [3.688, 8.057, 24.653], [1.931, 5.938, 20.648], [7.232, 3.214, 19.263], [5.492, 5.854, 20.49], [0.081, 9.756, 20.909], [7.233, 6.98, 20.838], [5.437, 6.907, 24.233], [0.358, 7.024, 20.217], [8.798, 7.295, 18.822], [3.75, 4.464, 20.985], [7.183, 0.359, 24.593], [3.69, 5.612, 24.605], [3.59, 1.69, 20.707], [3.264, 1.221, 16.294], [7.582, 2.714, 17.243], [3.687, 9.492, 23.117], [7.33, 4.496, 20.899], [9.082, 1.92, 19.056], [7.188, 5.612, 24.611], [3.178, 3.938, 17.448], [8.938, 8.378, 22.843], [1.943, 9.407, 19.075], [8.917, 0.506, 20.57], [5.437, 3.127, 22.839], [0.195, 5.612, 24.614], [1.933, 1.653, 24.225], [0.97, 4.613, 17.031], [5.34, 0.552, 20.487], [1.877, 2.665, 16.511], [5.533, 2.361, 12.913], [0.188, 9.493, 23.119], [0.182, 0.358, 24.594], [8.94, 6.91, 24.239], [4.807, 0.177, 17.036], [7.186, 4.246, 23.136], [2.617, 6.332, 17.929], [3.684, 2.801, 24.654], [0.191, 8.056, 24.652], [3.094, 4.588, 14.2], [0.307, 9.081, 16.047], [2.158, 4.98, 17.824], [4.396, 1.963, 14.406], [6.946, 10.475, 16.521], [10.393, 7.784, 12.424], [10.462, 8.578, 18.691], [5.52, 7.181, 18.956], [8.924, 0.49, 13.066], [0.365, 9.239, 14.673], [2.644, 7.093, 16.005], [0.819, 8.039, 16.78], [5.509, 4.295, 19.111], [2.831, 1.037, 12.781], [7.759, 4.239, 15.553], [1.862, 4.495, 19.251], [5.768, 2.735, 15.672], [7.047, 1.746, 20.576], [9.338, 4.11, 16.736], [8.814, 0.826, 17.272], [8.695, 9.902, 18.879], [3.507, 5.568, 14.998], [7.172, 8.381, 19.38], [7.932, 10.056, 13.058], [7.418, 9.711, 14.284], [5.257, 0.059, 14.966], [10.306, 2.355, 16.59], [6.584, 10.26, 15.192], [6.934, 3.268, 16.052], [5.378, 9.73, 18.903]]}, "structure_after_r2SCAN": {"cell_angstrom": [10.5, 10.5, 30.0], "elements": "Si O O Si O O O O O O O O O O Si O O O O Si O Si O Si O O O Si O O Si O Si Si O O O O O Si O O Si Si Si Si Si O O O O O O Si Si O O O Si Si Si Si O O O O O O Si Si O O O O O Hf O O Hf Hf O O O Hf Hf O Hf O Hf O O Hf O O O O O O O O O O Hf Hf O Hf O Hf Hf Hf O O Hf O O O O O O O O Hf O O O O O O Hf O O Hf O Hf Hf O Hf O Hf Hf Hf O O O B B B Sc O O Sc O O O Sc O O O O O O O Sc Sc O O Sc B O O O B B O", "tags": "011000001100101101111111010100100110011011101011111001101100001100000110122221121212221222111222221221211121111121112211121121211222111122212122111111111111111111111111111111", "positions_angstrom": [[5.218, 5.362, 8.106], [1.727, 6.222, 11.351], [8.398, 3.855, 9.443], [4.324, 3.213, 6.217], [1.137, 1.319, 6.032], [6.629, 0.207, 6.235], [0.399, 10.289, 8.187], [4.559, 6.758, 7.547], [3.028, 4.62, 9.914], [1.366, 0.022, 11.112], [2.836, 3.386, 5.575], [2.194, 7.564, 6.762], [0.904, 8.216, 9.986], [7.838, 1.337, 8.352], [1.932, 3.506, 9.409], [9.722, 6.157, 10.221], [4.456, 1.588, 6.345], [8.856, 8.899, 9.799], [7.118, 6.998, 11.135], [9.358, 1.701, 12.096], [5.665, 5.434, 9.606], [4.686, 9.57, 9.485], [4.05, 9.89, 10.946], [6.657, 2.96, 12.029], [0.028, 6.51, 5.614], [8.854, 3.651, 18.59], [10.154, 7.907, 7.768], [0.395, 7.016, 10.964], [5.563, 3.87, 5.341], [4.366, 4.037, 7.639], [1.655, 1.531, 11.707], [4.326, 9.26, 6.394], [7.028, 4.199, 6.042], [9.638, 4.865, 9.226], [1.499, 6.637, 14.141], [3.38, 8.829, 8.759], [7.637, 2.713, 6.251], [6.103, 8.821, 9.75], [8.172, 2.653, 12.649], [1.472, 2.885, 6.311], [4.436, 6.216, 11.629], [7.375, 9.384, 12.008], [7.456, 8.524, 10.615], [0.607, 7.782, 6.444], [3.066, 5.34, 11.414], [0.201, 0.11, 6.565], [1.042, 7.981, 13.48], [6.502, 4.573, 11.951], [0.38, 2.187, 12.452], [3.428, 6.09, 20.361], [2.367, 8.709, 12.793], [1.792, 2.91, 7.903], [9.182, 0.542, 6.254], [5.963, 5.847, 11.127], [8.037, 2.282, 9.634], [9.522, 5.233, 7.664], [6.692, 2.308, 10.519], [2.232, 2.325, 10.46], [10.381, 8.952, 9.0], [7.81, 1.194, 6.75], [5.103, 0.162, 6.787], [3.623, 8.076, 7.333], [0.46, 4.073, 9.671], [9.251, 1.608, 10.483], [5.194, 0.178, 8.394], [0.514, 9.245, 5.73], [6.644, 5.122, 7.338], [0.252, 3.848, 5.838], [9.777, 5.136, 6.076], [2.715, 9.939, 11.848], [2.929, 4.257, 12.624], [8.309, 4.967, 5.355], [4.991, 0.896, 18.344], [5.22, 7.396, 22.507], [5.221, 4.677, 22.323], [1.723, 5.932, 23.904], [1.722, 4.678, 22.323], [3.544, 8.738, 20.618], [8.801, 5.074, 20.136], [5.218, 0.676, 23.896], [1.773, 1.203, 18.534], [3.468, -0.617, 24.261], [3.588, 8.107, 16.685], [6.969, 8.514, 22.793], [-0.03, 3.269, 22.81], [1.717, 2.151, 22.514], [1.733, -0.443, 20.17], [6.967, 1.823, 24.33], [8.717, 0.676, 23.899], [8.72, 2.154, 22.518], [6.941, 8.812, 20.664], [3.568, 2.276, 19.005], [0.072, 0.777, 20.492], [6.969, 7.078, 24.326], [1.713, -0.572, 22.309], [8.724, 4.682, 22.329], [8.717, -0.571, 22.31], [1.722, 7.398, 22.506], [10.264, 9.606, 16.788], [-0.032, 1.823, 24.332], [5.218, -0.575, 22.309], [2.661, 2.864, 14.5], [3.47, 3.266, 22.803], [0.004, 2.202, 19.124], [-0.082, 3.553, 20.712], [3.559, 7.46, 18.777], [3.471, 7.08, 24.325], [1.731, 5.026, 20.322], [6.989, 2.321, 18.968], [5.289, 4.993, 20.182], [-0.16, 8.805, 20.556], [7.03, 6.06, 20.506], [5.221, 5.93, 23.905], [0.139, 6.144, 20.054], [8.651, 6.414, 18.546], [3.427, 3.527, 20.617], [6.967, -0.618, 24.266], [3.473, 4.635, 24.278], [3.458, 0.77, 20.425], [3.185, 0.689, 16.047], [7.52, 2.008, 16.918], [3.471, 8.514, 22.789], [7.131, 3.558, 20.6], [8.784, 1.076, 18.818], [6.971, 4.635, 24.283], [3.027, 3.332, 17.246], [8.721, 7.401, 22.515], [1.768, 8.579, 18.812], [8.685, -0.403, 20.261], [5.22, 2.15, 22.511], [-0.022, 4.635, 24.286], [1.717, 0.676, 23.897], [0.992, 4.309, 16.44], [5.169, -0.372, 20.195], [1.83, 2.142, 16.212], [5.481, 2.221, 12.781], [-0.028, 8.516, 22.791], [-0.035, -0.619, 24.266], [8.723, 5.933, 23.911], [4.578, -0.625, 16.753], [6.97, 3.268, 22.808], [2.444, 5.721, 17.886], [3.468, 1.824, 24.326], [-0.025, 7.079, 24.325], [3.019, 4.168, 14.017], [0.279, 8.638, 15.983], [1.954, 4.385, 17.544], [4.409, 1.592, 14.247], [6.719, 9.746, 16.393], [10.391, 7.728, 12.337], [10.258, 7.764, 18.572], [5.309, 6.331, 18.662], [9.229, 0.218, 12.726], [0.468, 8.962, 14.652], [2.388, 6.447, 15.846], [0.549, 7.436, 16.573], [5.31, 3.464, 18.82], [2.855, 0.897, 12.708], [7.685, 3.875, 15.526], [1.389, 3.779, 18.767], [5.682, 2.419, 15.486], [6.825, 0.843, 20.305], [9.32, 3.731, 16.596], [8.622, 0.122, 17.03], [8.465, 9.037, 18.541], [3.442, 5.084, 14.869], [6.981, 7.481, 19.03], [8.066, 10.04, 12.967], [7.648, 10.093, 14.286], [5.214, -0.384, 14.696], [10.312, 1.965, 16.82], [6.526, 9.958, 15.041], [6.891, 2.81, 15.885], [5.144, 8.878, 18.573]]}, "run_times": ["melt and quench of 2 cells with the learned potential PET-MAD, 64 runs (174 atoms): 3,039 to 5,379 s each on 4 vCPUs (AMD EPYC).", "r²SCAN relaxation, 127 runs (174 atoms): 98 to 826 s each on 16 vCPUs (AMD EPYC, Intel Xeon).", "HSE06 single point, 4 runs (174 atoms): 584 to 919 s each on 16 vCPUs (AMD EPYC, Intel Xeon)."]}